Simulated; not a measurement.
{"formula": "Tl2PuI2Br4", "space_group": "Immm", "property": "relaxed structure and formation energy", "method": {"name": "r²SCAN+rVV10", "program": "dft", "known_error": "On compounds of Pa to Cm in our tests, with or without rVV10, it missed over 50 measured formation enthalpies by 0.07 to 0.08 eV per atom and 147 volumes by 2.2% on average."}, "notes": ["A learned potential took the relaxation's first steps, and DFT finished it. No distortion of lower symmetry was looked for, except any that an order of spins or orbitals brings, so the crystal may be unstable against one.", "The values with spin–orbit coupling rest on a further run, with no atom moved and the spins started along c. All the others leave it out. With Pa to Cm we haven't tested the coupling's effect on the formation energy against measurement, and it can differ much between functionals and between programs.", "The hull is built from a list of measured and predicted phases of these elements, in the same method. Most of those were relaxed by a learned potential and then loosely by DFT, which in a few left the potential's cell as it was.", "In our tests the cohesive energies of Th to Cm missed by up to 1 eV per atom.", "Without spin–orbit coupling, which lowers free atoms of Tl, Pb, Bi and Po, the cohesive energy is too high.", "The density takes Pu's mass number as 244.", "Our list of phases has no other structure of this formula, so none was compared.", "A partly filled 5f shell has several states in r²SCAN, and a calculation can end in one that is up to 0.1 eV per atom above the lowest, with another gap and another ranking of the magnetic orders. An order of the 5f electrons can distort a crystal far more here than it really does: in our tests it strained a cubic one by 3.5%.", "The moments on plutonium are the spins alone, without the orbital moment, which opposes the spin and is usually as large or larger. The real moments on plutonium, and their order, may be quite different, or they may vanish. With five 5f electrons plutonium's real moment is about 1 μB at most, and with six it is zero, so a larger spin here doesn't mean a larger real moment.", "Plutonium has no stable isotope, so this crystal is radioactive.", "Its gap is called direct or indirect in the zone of the magnetic cell, which is twice as large as the crystal's primitive cell and folds its bands. r²SCAN puts the filled 5f levels of plutonium too high and the empty ones too low, so the real gap may be much wider than r²SCAN's, as it was by 1.5 to 2 eV in our tests of three dioxides.", "r²SCAN+rVV10 can choose the wrong magnetic order, or give one to a crystal that really has none."], "caution": "Some of these results are doubtful; see the notes after them.", "values": {"formation_energy_eV_per_atom": -1.187, "energy_above_hull_meV_per_atom": 71, "cohesive_energy_eV_per_atom": 3.1, "band_gap_eV": 0.82, "gap_is_direct": false, "least_direct_gap_eV": 0.94, "density_g_per_cm3": 6.04, "volume_Å3_per_atom": 37.44, "magnetic_order": "antiferromagnetic", "kind_of_order_is_decided_in_this_method": false, "net_moment_μB_per_formula_unit": 0.0, "formation_energy_with_spin_orbit_eV_per_atom": -1.154, "band_gap_with_spin_orbit_eV": 0.74, "dimensions_of_bonding": 1, "is_polar": false, "nearest_neighbours_Å": {"Pu–Br": 2.73, "Pu–I": 3.0, "Tl–Br": 3.44}, "neighbours": {"Tl": "4 Br at 3.44 Å [TlBr₄, all to one side, with angles of 64, 66 and 98°]", "Pu": "4 Br at 2.73 Å and 2 I at 3.00 Å [PuBr₄I₂ octahedron, angles 86 to 94°]", "I": "1 Pu at 3.00 Å", "Br": "1 Pu at 2.73 Å and 2 Tl at 3.44 Å"}, "shortest_distances_of_other_pairs_Å": {"Tl–I": 3.76}, "lowest_mixture_of_other_formulas": [{"formula": "Tl2PuBr5", "space_group": "Pnma", "share_of_atoms": 0.444, "formation_energy_eV_per_atom": -1.49, "structure_is_from": "Alexandria"}, {"formula": "PuBr3", "space_group": "C2/m", "share_of_atoms": 0.222, "formation_energy_eV_per_atom": -1.936, "structure_is_from": "the Materials Project"}, {"formula": "TlI3", "space_group": "Pnma", "share_of_atoms": 0.222, "formation_energy_eV_per_atom": -0.383, "structure_is_from": "the Materials Project"}, {"formula": "TlI", "space_group": "Cmcm", "share_of_atoms": 0.111, "formation_energy_eV_per_atom": -0.724, "structure_is_from": "the Materials Project"}], "energy_above_that_mixture_meV_per_atom": 71}, "structure": {"cell": {"a": 7.373, "b": 7.645, "c": 11.955}, "sites": [["Tl", "4i", 0, 0, 0.3122], ["Pu", "2b", 0, 0.5, 0.5], ["I", "4j", 0.5, 0, 0.2509], ["Br", "8n", 0.2479, 0.2621, 0]], "relaxed_in": "r²SCAN+rVV10", "before_relaxation": {"source": "a calculated one from the Alexandria database", "space_group": "I4/mmm", "cell": {"a": 7.655, "c": 11.975}, "sites": [["Tl", "4d", 0, 0.5, 0.25], ["Pu", "2a", 0, 0, 0], ["I", "4e", 0, 0, 0.2531], ["Br", "8h", 0.2519, 0.2519, 0]]}}, "notes_on_the_results": {"notes": ["The crystal's relaxation began in space group I4/mmm with 9 atoms in the primitive cell, and didn't keep that symmetry.", "Through its 4 Br, Tl shares a face with 1 Tl, and edges with 2 Pu. Through its 2 I and 4 Br, Pu shares edges with 4 Tl.", "The strongest bonds, judged by their lengths, form chains, and the shortest contact between those is Br–Br at 3.66 Å.", "The formation energy is relative to hcp Tl, distorted δ-Pu (not its usual form, antiferromagnetic in r²SCAN+rVV10, unlike the real metal), solid I₂ and solid Br₂.", "The magnetic order is undecided, since the lowest states are too close to rank with confidence.", "The gap depends on the order: in r²SCAN+rVV10 and on the same k-points, another state, with a net moment of 4.0 μB per formula unit, has a gap that is 0.11 eV narrower.", "Spin–orbit coupling changes the gap by at most a third, and on average narrows the direct gaps by under a third of the least one, so the bands are taken not to be inverted by it.", "A run with spin–orbit coupling can settle in several states, so it was started both afresh and from the saved density of a run without the coupling. The start from the density gives the values with the coupling, since it ended 22 meV per Pu atom below the fresh start, which had a gap of 0.79 eV. These starts can't rule out a still lower state. Each run that read the density was on the DFT code, and its time includes a repeat of the run that saved it."]}, "run_times": {"relaxation_and_ground_state": ["The learned potential PET-OMat, first guess at the structure, which DFT may not use (9 atoms): 12 s on 4 vCPUs (Intel Xeon).", "r²SCAN+rVV10 single point, 5 runs (spin-polarised): from 51 s (9 atoms, 4×4×4 k-mesh, light settings) to 2.3 min (9 atoms, 128 k-points) on 4 vCPUs (Intel Xeon), summing to 6.7 min.", "r²SCAN+rVV10 single point, 3 runs (18 atoms, 32 k-points, spin-polarised, light settings): 14 to 68 s each on 16 vCPUs (Intel Xeon), summing to 2.0 min.", "r²SCAN+rVV10 relaxation, 5 runs (spin-polarised): from 42 s (9 atoms, 5×5×5 k-mesh, 2 steps) to 12 min (18 atoms, 32 k-points, 15 steps) on 16 vCPUs, summing to 21 min.", "r²SCAN+rVV10 single point with band energies, 3 runs (18 atoms, spin-polarised): from 2.0 min (64 k-points, bands at 36 k-points) to 2.3 min (64 k-points, bands at 77 k-points) on 16 vCPUs (Intel Xeon), summing to 6.5 min.", "r²SCAN+rVV10+SOC single point with band energies, 4 runs (18 atoms, 24 k-points): from 8.4 min (bands at 10 k-points) to 57 min (with a search for the band edges over many further k-points) on 16 vCPUs (Intel Xeon), summing to 2.0 h.", "Together these used 41 vCPU-hours."]}}